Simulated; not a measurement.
{"formula": "C6H6CuN5", "space_group": "Pmmn", "property": "Seebeck coefficient against doping and temperature", "of": {"carriers": "holes"}, "method": {"name": "Boltzmann equation at a constant relaxation time, on HSE06's bands with spin–orbit coupling, as our own script fitted them to its levels and r²SCAN's", "program": "The DFT code and BoltzTraP2 26.3.1", "known_error": "In our only tests with gaps over 1 eV in r²SCAN, on three oxides and TiCoSb, whose gaps reach 2.2 eV, it fell short of all 14 measured coefficients, typically by a third. Our checks add no k-points between the lines that a note describes, so a value can occasionally be off by several times what they show, above all where many bands cross near an edge, as in a supercell."}, "notes": ["Each mass is that of one parabolic band with as many holes and the same conductivity or Seebeck coefficient.", "While one sign of carrier conducts, the coefficient depends on how the relaxation time changes with energy, and not on its length. The second set of values has scattering in proportion to the density of states, which in doped crystals missed measurements by more, nearly always falling short, and sometimes had the wrong sign.", "Doping only moves the Fermi level in the static crystal's bands, which is crude at 10²¹ per cm³. Phonon drag and polarons are left out, and whether the crystal can be so doped or so heated isn't calculated.", "The remaining notes are on the crystal's structure and ground state.", "The gap in r²SCAN+rVV10 is typically 20 to 30% too narrow, by our tests."], "caution": "Some of these results are doubtful; see the notes after them.", "values": {"net_doping_per_cm3": [1e+18, 1e+19, 1e+20, 1e+21], "seebeck_coefficient_microvolt_per_K": {"300 K": [728, 530, 333, 143], "600 K": [782, 584, 385, 185], "900 K": [801, 603, 404, 202]}, "seebeck_coefficient_with_scattering_by_density_of_states_microvolt_per_K": {"300 K": [692, 494, 300, 132], "600 K": [775, 577, 379, 185], "900 K": [799, 601, 402, 202]}, "seebeck_coefficient_by_axis_microvolt_per_K": {"a": {"300 K": [734, 536, 339, 149], "600 K": [788, 590, 391, 191], "900 K": [805, 607, 408, 206]}, "b": {"300 K": [682, 483, 287, 103], "600 K": [734, 536, 337, 136], "900 K": [761, 563, 364, 162]}, "c": {"300 K": [708, 510, 311, 112], "600 K": [748, 549, 350, 147], "900 K": [770, 571, 372, 170]}}, "conductivity_over_relaxation_time_1e18_per_ohm_m_s": {"300 K": [0.0068, 0.068, 0.68, 6.6], "600 K": [0.0061, 0.061, 0.61, 5.9], "900 K": [0.0051, 0.051, 0.51, 4.8]}, "conductivity_over_relaxation_time_by_axis_1e18_per_ohm_m_s": {"a": {"300 K": [0.017, 0.17, 1.7, 17], "600 K": [0.016, 0.16, 1.6, 15], "900 K": [0.014, 0.14, 1.4, 13]}, "b": {"300 K": [0.001, 0.01, 0.1, 0.76], "600 K": [0.00064, 0.0063, 0.062, 0.52], "900 K": [0.00043, 0.0043, 0.043, 0.36]}, "c": {"300 K": [0.0026, 0.026, 0.26, 2.3], "600 K": [0.0019, 0.019, 0.18, 1.6], "900 K": [0.0013, 0.013, 0.13, 1.2]}}, "fermi_level_below_the_valence_band_top_eV": {"300 K": [-0.15, -0.09, -0.03, 0.05], "600 K": [-0.36, -0.24, -0.12, 0.01], "900 K": [-0.58, -0.41, -0.23, -0.03]}, "conductivity_mass_in_electron_masses": {"300 K": [4.1, 4.1, 4.2, 4.3], "600 K": [4.6, 4.6, 4.6, 4.8], "900 K": [5.5, 5.5, 5.5, 5.8]}, "seebeck_mass_in_electron_masses": {"300 K": [6.2, 6.2, 6.1, 5.7], "600 K": [4.7, 4.7, 4.6, 4.2], "900 K": [3.6, 3.6, 3.6, 3.2]}, "highest_power_factor_over_relaxation_time_1e10_W_per_m_K2_s": {"300 K": 14, "600 K": 20, "900 K": 20}, "doping_at_that_power_factor_per_cm3": {"300 K": 8e+20, "600 K": 1e+21, "900 K": 1e+21}, "seebeck_coefficient_at_that_power_factor_microvolt_per_K": {"300 K": 164, "600 K": 185, "900 K": 202}, "gap_of_these_bands_eV": 4.8}, "structure": {"origin_choice": 2, "cell": {"a": 7.444, "b": 10.168, "c": 5.455}, "sites": [["Cu", "2a", 0.25, 0.25, 0.1265], ["C", "4e", 0.25, 0.0363, 0.526], ["C", "4e", 0.25, 0.5452, 0.7416], ["C", "4f", 0.5994, 0.25, 0.8174], ["N", "2b", 0.25, 0.75, 0.3016], ["N", "4e", 0.25, 0.1029, 0.3545], ["N", "4f", 0.041, 0.25, 0.913], ["H", "4e", 0.25, 0.0177, 0.9043], ["H", "8g", 0.1303, 0.6073, 0.7431]], "relaxed_in": "r²SCAN+rVV10", "starting_structure": "a measured one from the Crystallography Open Database"}, "ground_state": {"method": "r²SCAN+rVV10", "program": "dft", "energy_above_hull_meV_per_atom": 281, "magnetic_order": "none"}, "notes_on_the_results": {"notes": ["The bands are r²SCAN's, corrected by a fit to HSE06's own levels at 36 k-points. Near the edges the fit misses a point that is left out of it by about 7 meV, on average.", "The bands have a gap of 4.80 eV, against a gap of 3.47 eV in r²SCAN with spin–orbit coupling.", "Within 0.3 eV of their top, the valence bands have maxima at Γ (one valley) and at the zone-boundary point k = (0, 0.5, 0) (one valley, 0.03 eV lower). Here k is in the reciprocal axes of the conventional cell. Valleys with a barrier of under 15 meV between them count as one. Where two bands cross, the interpolation can make the crossing look like a valley.", "The sums count the calculated bands' states within 1.2 eV of the band edges, with BoltzTraP2's limit on the Fermi function's argument (fd._FD_XMAX) set to 60. For the second set, our script finds the mean squared velocity at each energy in bins of 0.005 meV, on up to eight randomly shifted k-meshes.", "BoltzTraP2 interpolated the bands from 352 k-points that symmetry leaves distinct, and misses further points near the edges by about 1 meV. The crystal's lattice planes lie up to 10.2 Å apart, so each k-point near a band edge was put on a line of 12 across the zone, at right angles to those planes. As a check, the sums were repeated with lines of half as many, and with a Fourier series that is smoother from one line to the next, each time with other random shifts. That changes the given tables of Seebeck coefficients and conductivities by 1% or less, with a coefficient's size taken as at least 86 μV/K and at most 500.", "The values without an axis are for grains of all orientations side by side. It can conduct under 5% as well along b as it does at best, so the coefficient there is of little use.", "The highest power factor is sought among the dopings of 10¹⁷ to 10²¹ per cm³ that give the coefficient the carriers' own sign, and leave the Fermi level within 0.5 eV of the gap. At 600 and 900 K it is still rising at one of those limits.", "The remaining notes are on the crystal's structure and ground state.", "Its volume ends 6% smaller than in the measured structure from which it began. The calculation leaves out thermal and zero-point expansion."]}, "run_times": {"this_property": ["r²SCAN single point (36 atoms, 24 k-points): 16 s on 4 vCPUs (AMD EPYC).", "r²SCAN single point (36 atoms, 96 k-points): 11 s on 16 vCPUs (AMD EPYC).", "r²SCAN single point with band energies (36 atoms, 24 k-points, bands at 57 k-points): 11 s on 16 vCPUs (AMD EPYC).", "r²SCAN single point with band energies (36 atoms, 24 k-points, bands at 4 k-points): 13 s on 4 vCPUs (AMD EPYC).", "r²SCAN+SOC single point with band energies, 6 runs (36 atoms, 24 k-points): from 15 s (bands at 6 k-points) to 32 s (bands at 54 k-points) on 16 vCPUs (AMD EPYC), summing to 2.5 min.", "Gaussian-process model of a hybrid's correction to the bands, 3 runs: 1 to 2 s each on 4 vCPUs (Intel Xeon), summing to 5 s.", "HSE06+SOC single point with band energies, 3 runs (36 atoms, 12 k-points, light settings): from 52 s to 1.8 min (both of those: bands at 9 k-points) on 32 vCPUs, summing to 3.9 min.", "r²SCAN+SOC single point with band energies, 3 runs (36 atoms, 24 k-points): from 37 s (bands at 76 k-points) to 3.2 min (bands at 77 k-points) on 16 vCPUs (Intel Xeon), summing to 5.5 min.", "BoltzTraP2, band interpolation and Boltzmann transport, 3 runs (36 atoms, 20 bands): from 20 s to 24 s (both of those: 352 irreducible k-points) on 4 vCPUs (AMD EPYC), summing to 67 s.", "BoltzTraP2, band interpolation and search for valleys (36 atoms, 20 bands, 129 irreducible k-points): 2 s on 4 vCPUs (AMD EPYC).", "Together these used 4.4 vCPU-hours."]}}